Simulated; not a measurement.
{"formula": "TaNb6Ga", "space_group": "Pm-3", "property": "orbital make-up of the electronic states", "method": {"name": "r²SCAN, with Löwdin's projections of the states", "program": "our DFT code", "known_error": "In our tests on 61 crystals, our DFT code and VASP agreed within 0.05 eV on a centre and 1 point on a share nine times in ten, but another choice of orbitals often changes a share by 10 to 60% of itself, and typically moves a centre by 0.1 eV, or by 0.3 for an early metal's d and 0.7 for a metal's p."}, "notes": ["Our DFT code projects the states on free atoms' orbitals, made orthogonal by Löwdin's method, and our own script averages over energy, so counts and shares are approximate.", "A shell's centre is the mean energy of the middle 80% of its filled states, over all its element's atoms, and its marks are the means around their 10% and 90% points. Its count includes its share of the bonds, so a formally empty shell has one too.", "Energies are from the Fermi level, and states are counted down to −17 eV. A shell may have gaps between its marks, so its centre is a mean and needn't be a level. Weight in a distant band can pull a mark far out, and the centre too.", "Densities of states are of both spins, and are converged to about 5%, except beside narrow peaks and in dips. Those at the Fermi level are averaged over about 0.1 eV, so beside a steep edge they take in its tail.", "The rest of the states lies in shells that aren't named, such as most elements' outer s, or in no orbital, as between the atoms. Most metals' empty p shells aren't projected on, so their neighbours' counts and shares take in part of that weight.", "These states are calculated without spin–orbit coupling, which would split Ta 5d."], "structure": {"cell": {"a": 5.222}, "sites": [["Ta", "1a", 0, 0, 0], ["Nb", "6f", 0.247, 0, 0.5], ["Ga", "1b", 0.5, 0.5, 0.5]], "relaxed_in": "r²SCAN", "starting_structure": "a calculated one from the Alexandria database"}, "values": {"filled_shells": {"Ta 5d": {"electrons_per_atom": 3.8, "centre_eV": -1.87, "lower_mark_eV": -3.4, "upper_mark_eV": -0.4}, "Nb 4d": {"electrons_per_atom": 4.2, "centre_eV": -1.79, "lower_mark_eV": -3.6, "upper_mark_eV": -0.4}, "Ga 4s": {"electrons_per_atom": 1.1, "centre_eV": -6.89, "lower_mark_eV": -7.5, "upper_mark_eV": -3.9}, "Ga 4p": {"electrons_per_atom": 2.4, "centre_eV": -2.42, "lower_mark_eV": -4.2, "upper_mark_eV": -0.8}}, "states_at_the_fermi_level_per_eV_per_atom": 0.74, "mean_states_per_eV_per_atom_in_ranges_from_the_fermi_level": {"−1.5 to 0 eV": 1.15, "−0.3 to 0 eV": 1.01, "0 to 0.3 eV": 0.75, "0 to 1.5 eV": 0.67}, "shares_at_the_fermi_level_percent": {"Nb 4d": 77, "Ta 5d": 11, "Ga 4p": 2, "the rest": 10}, "states_at_the_fermi_level_per_eV_per_atom_of_its_element": {"Ta 5d": 0.66, "Nb 4d": 0.76, "Ga 4s": 0.014, "Ga 4p": 0.13}}, "ground_state": {"method": "r²SCAN", "program": "our DFT code", "energy_above_hull_meV_per_atom": 0, "magnetic_order": "none"}, "notes_on_the_results": {"notes": ["Within 1.5 eV of the Fermi level the density of states, per eV and atom and averaged over about 0.1 eV, is highest (1.40) at −0.75 eV. It stays above half of that from −2.43 to +0.23 eV, which reaches beyond those 1.5 eV. Within 1.5 eV of the Fermi level it is lowest (0.51) at +0.35 eV."]}, "run_times": {"this_property": ["Our DFT code, r²SCAN single point with density of states (8 atoms, 7×7×7 k-mesh, 13×13×13 k-mesh for the density of states): 28 s on 4 vCPUs (AMD EPYC)."]}}